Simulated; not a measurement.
{"material": "amorphous Er₀.₅Si₀.₅O₁.₂₇N₀.₃₂ on monolayer MoS₂", "family": "amorphous insulators on monolayer channels", "design": {"channel": "MoS2", "host": "Er", "guest": "Si", "share": 0.5, "nitrogen": 0.2}, "what": "one periodic stack of amorphous Er₀.₅Si₀.₅O₁.₂₇N₀.₃₂ and monolayer MoS₂, with two interfaces", "formula": "Er23Mo12H8N15O62S24Si23", "method": "A stack is periodic, with one perfect trigonal prismatic sheet of 12 formula units between the two faces of a film of the insulator. The film was melted and quenched alone by the learned potential PET-MAD, with every mass set to 25 u, and four hydrogens on each face, which extra anions balance (two H₂O in an oxide). Restraints kept it within 21 Å, the anions apart, and each hydrogen on an anion near its face. That potential, with D3's dispersion, laid the sheet on the film and set the stack's height. Then r²SCAN+rVV10 relaxed its atoms for up to about eight steps at Γ, and r²SCAN at one other k-point lined up the sheet and the film's middle by the potentials at their atoms. The insulator's edges are medians over 6 cells of the glass alone, which PET-MAD quenched and r²SCAN relaxed. They are from PBE0 with 1/ε∞ of exact exchange, in one snapshot of PET-MAD's zero-point and 300 K vibrations. The sheet is cut from the 2H crystal, as r²SCAN+rVV10 relaxes that. Its edges are the free sheet's in HSE06, each moved as spin–orbit coupling moves r²SCAN's. The code is our DFT code, but for the crystal, the spin–orbit shifts and the glass's ε∞, which are VASP's.", "check_against_measurements": {"summary": "This method failed its check, against 20 barriers for holes by photoemission on MoS₂ and WS₂ of one or more layers. A change of insulator was 1.31 eV off (root mean square), where 0.5 was allowed and predicting no change gives 1.28. The values were 1.0 eV off, and the worst, one each of TiO₂ and ZnO, 2.5 eV. Three changes of channel on silica were 0.95 eV off, against 0.57. Six conduction edges by internal photoemission were from 0.4 eV too low to 1.4 eV too high. These figures are from before hydrogen was tethered to the anions in the melt. The channel's gap, which the barrier for electrons subtracts, is unchecked, as are the density, the permittivity and the bonds.", "properties": {}}, "known_limit": "Where our DFT code holds a lanthanide's 4f shell in the core, it uses pslibrary's PAW files with an added f projector. That projector was set by agreement with VASP, so a repeat in VASP isn't wholly independent.", "caveats": ["The barriers rest on the dipoles of the film's faces, which the potential and the assumed amount of hydrogen set, and the standard errors leave that out. The potential feels no long-range field, and nothing keeps a film unpolarised. So a stack's barriers are for the film's middle, between faces whose own can differ by 2 eV. An insulator that is grown on a sheet may meet it quite differently, and its screening of the sheet's gap isn't included.", "A stack has a gap if r²SCAN gives it over 0.3 eV at its one k-point. The others are averaged in, and the mean is unsound if they are the majority.", "The learned potential treated Er as Y. DFT has Er with its 4f shell in the core, so the edges leave out any 4f levels.", "By our own rule, a cell is partly crystallised if its cations' strongest Bragg peak is over half a perfect crystal's. Glassy ones have 0.15 to 0.4 of it, and some lie between.", "The hybrid's gaps of these glasses can miss those of real films by about 2 eV either way. Silica's is 9.9 eV against a measured 8.9 (Afanas'ev and Stesmans, 2000).", "The quick quench leaves defects in some films, such as molecules of water, or silicon with under four anions."], "against_photoemission": "This very pair wasn't compared. In the check's SiO₂ on monolayer MoS₂, the insulator's conduction edge over the channel's valence edge is 1.41 eV above one group's measured value. In the check's SiO₂ on multilayer MoS₂, the insulator's conduction edge over the channel's valence edge is 0.97 eV above one group's measured value. Nitrogen moves the valence edge, and this design may miss by another amount.", "this_stack": {"electron_barrier_ev": 3.285, "hole_barrier_ev": 0.296, "r2scan_gap_at_one_k_point_ev": 0.876}, "mean_of_all_stacks": {"electron_barrier_ev": 2.751, "hole_barrier_ev": 0.829, "percent_with_a_gap": 93.75}, "partly_crystallised": false, "strongest_bragg_peak_of_the_cations": 0.185, "closest_pair_across_without_hydrogen": {"atoms": "S–O", "angstrom": 2.82}, "hydrogens_on_no_anion": 0, "oxygens_with_two_or_more_hydrogens": 1, "silicons_with_under_four_anions": 0, "quench_ps": 14.4, "structure_from_learned_potential": {"lattice_angstrom": [[11.0, 0.0, 0.0], [-5.5, 9.526, 0.0], [0.0, 0.0, 25.482]], "sites_fractional": [["Mo", 0.1453, 0.6334, 0.0658], ["S", 0.8139, 0.2996, 0.0046], ["S", 0.8106, 0.2981, 0.1263], ["Mo", 0.3116, 0.9659, 0.0658], ["S", 0.9791, 0.6326, 0.0042], ["S", 0.9785, 0.6353, 0.1258], ["Mo", 0.1449, 0.1321, 0.0665], ["S", 0.8111, 0.7986, 0.003], ["S", 0.8074, 0.7969, 0.1235], ["Mo", 0.3122, 0.467, 0.0668], ["S", 0.9815, 0.1355, 0.0047], ["S", 0.9768, 0.1312, 0.1271], ["Mo", 0.4765, 0.7976, 0.0646], ["S", 0.1452, 0.4655, 0.0059], ["S", 0.1453, 0.4682, 0.128], ["Mo", 0.4799, 0.2996, 0.0672], ["S", 0.1465, 0.9681, 0.0044], ["S", 0.1451, 0.9653, 0.1265], ["Mo", 0.6428, 0.6315, 0.0644], ["S", 0.314, 0.2996, 0.0071], ["S", 0.312, 0.2995, 0.1282], ["Mo", 0.8128, 0.966, 0.0641], ["S", 0.4755, 0.6306, 0.0039], ["S", 0.4796, 0.6348, 0.1267], ["Mo", 0.6446, 0.1326, 0.0647], ["S", 0.3101, 0.7994, 0.0043], ["S", 0.3128, 0.7995, 0.1265], ["Mo", 0.8117, 0.4662, 0.0653], ["S", 0.4772, 0.1338, 0.0048], ["S", 0.4793, 0.1319, 0.127], ["Mo", 0.9781, 0.8, 0.0645], ["S", 0.643, 0.4644, 0.0047], ["S", 0.6467, 0.4688, 0.1269], ["Mo", 0.9789, 0.2992, 0.0665], ["S", 0.6443, 0.9656, 0.0035], ["S", 0.6448, 0.9639, 0.1236], ["O", 0.675, 0.2149, 0.799], ["O", 0.5165, 0.0986, 0.5108], ["Si", 0.1837, 0.4432, 0.7556], ["O", 0.1797, 0.3543, 0.8072], ["O", 0.765, 0.1839, 0.4509], ["O", 0.1475, 0.5933, 0.3115], ["N", 0.9807, 0.7017, 0.5282], ["Si", 0.819, 0.8419, 0.2755], ["O", 0.8317, 0.4061, 0.3398], ["Si", 0.313, 0.7835, 0.434], ["Er", 0.0155, 0.9691, 0.389], ["O", 0.7484, 0.4164, 0.5167], ["Si", 0.2349, 0.7954, 0.619], ["Er", 0.4051, 0.1035, 0.6365], ["Si", 0.0227, 0.8569, 0.5621], ["O", 0.9029, 0.9181, 0.7101], ["O", 0.1708, 0.1463, 0.6488], ["Si", 0.1046, 0.5048, 0.4506], ["Si", 0.7288, 0.827, 0.7161], ["O", 0.2509, 0.0993, 0.4078], ["N", 0.355, 0.9122, 0.579], ["O", 0.039, 0.2951, 0.2757], ["Er", 0.2903, 0.9285, 0.3225], ["Er", 0.7617, 0.3797, 0.4193], ["Si", 0.6912, 0.3682, 0.8179], ["Si", 0.9264, 0.4823, 0.7355], ["Er", 0.3983, 0.5746, 0.4985], ["O", 0.6858, 0.0733, 0.234], ["O", 0.2926, 0.8581, 0.6771], ["Si", 0.5763, 0.1152, 0.753], ["N", 0.2643, 0.6144, 0.4222], ["Si", 0.7561, 0.2007, 0.6643], ["Si", 0.1108, 0.4892, 0.5755], ["O", 0.1761, 0.8577, 0.8019], ["O", 0.6418, 0.2026, 0.623], ["Er", 0.9633, 0.6272, 0.3067], ["O", 0.6244, 0.9592, 0.5493], ["O", 0.3697, 0.5534, 0.293], ["Er", 0.5304, 0.5818, 0.774], ["N", 0.4654, 0.5695, 0.5807], ["O", 0.5278, 0.2583, 0.4251], ["Si", 0.8708, 0.5381, 0.5542], ["O", 0.1308, 0.0025, 0.5318], ["O", 0.6576, 0.6854, 0.4988], ["O", 0.1456, 0.3395, 0.7069], ["O", 0.0029, 0.6354, 0.7079], ["N", 0.4044, 0.3835, 0.3684], ["Er", 0.8388, 0.2764, 0.2794], ["O", 0.7879, 0.6858, 0.2965], ["O", 0.4309, 0.5111, 0.8517], ["O", 0.3605, 0.0904, 0.862], ["Si", 0.4372, 0.2755, 0.7497], ["O", 0.1355, 0.3659, 0.5946], ["N", 0.6661, 0.535, 0.4115], ["Er", 0.5737, 0.4543, 0.5541], ["O", 0.2387, 0.2993, 0.9007], ["O", 0.8889, 0.4711, 0.2375], ["Er", 0.2324, 0.7453, 0.7502], ["N", 0.6519, 0.8168, 0.2754], ["O", 0.329, 0.5929, 0.7511], ["O", 0.1661, 0.5276, 0.5147], ["Er", 0.8931, 0.7288, 0.6654], ["O", 0.6773, 0.0556, 0.3293], ["O", 0.218, 0.5414, 0.8813], ["O", 0.8843, 0.0464, 0.4286], ["Er", 0.2873, 0.661, 0.2488], ["N", 0.4211, 0.3841, 0.4819], ["O", 0.4317, 0.9842, 0.7763], ["Si", 0.3036, 0.0164, 0.8066], ["O", 0.1885, 0.6303, 0.6116], ["O", 0.2995, 0.1313, 0.3047], ["Si", 0.4732, 0.9434, 0.5336], ["N", 0.9431, 0.9163, 0.228], ["Si", 0.7239, 0.6906, 0.441], ["O", 0.098, 0.8217, 0.6145], ["Er", 0.316, 0.3847, 0.639], ["O", 0.8485, 0.161, 0.6264], ["O", 0.5192, 0.2038, 0.7157], ["O", 0.9449, 0.4456, 0.5736], ["O", 0.9106, 0.9696, 0.3183], ["O", 0.8277, 0.4796, 0.7826], ["O", 0.1894, 0.821, 0.4537], ["O", 0.8513, 0.3524, 0.6945], ["O", 0.1613, 0.7876, 0.2499], ["N", 0.684, 0.3876, 0.8824], ["O", 0.6694, 0.7749, 0.4017], ["N", 0.9825, 0.5546, 0.4423], ["Er", 0.0915, 0.1208, 0.7311], ["O", 0.0666, 0.4928, 0.7637], ["Er", 0.3451, 0.1443, 0.4897], ["Er", 0.7477, 0.2029, 0.5464], ["O", 0.0815, 0.8302, 0.3502], ["O", 0.4123, 0.8976, 0.3906], ["Si", 0.6107, 0.9429, 0.2797], ["O", 0.9314, 0.0628, 0.8026], ["N", 0.5452, 0.373, 0.7981], ["O", 0.4222, 0.3876, 0.7129], ["O", 0.1369, 0.1981, 0.3493], ["O", 0.7863, 0.5589, 0.6021], ["O", 0.906, 0.769, 0.4404], ["N", 0.8923, 0.8704, 0.5907], ["Si", 0.2636, 0.4259, 0.8639], ["O", 0.4265, 0.8241, 0.485], ["Si", 0.0172, 0.7114, 0.4629], ["Er", 0.1903, 0.433, 0.3474], ["Er", 0.007, 0.1146, 0.5911], ["O", 0.6545, 0.8508, 0.6664], ["O", 0.6677, 0.0856, 0.7107], ["Si", 0.5014, 0.3938, 0.4232], ["Si", 0.9251, 0.1957, 0.4557], ["O", 0.9352, 0.185, 0.5194], ["O", 0.4128, 0.2648, 0.5884], ["Er", 0.6565, 0.7948, 0.5877], ["Er", 0.5713, 0.6089, 0.3301], ["Er", 0.0829, 0.1258, 0.266], ["O", 0.4404, 0.8769, 0.2759], ["Si", 0.2907, 0.2117, 0.3583], ["O", 0.6679, 0.8189, 0.7742], ["O", 0.6993, 0.6621, 0.7085], ["Er", 0.4451, 0.3076, 0.8827], ["N", 0.0497, 0.3427, 0.4279], ["Er", 0.6538, 0.9716, 0.4074], ["N", 0.2829, 0.1294, 0.7651], ["H", 0.14, 0.8339, 0.2222], ["H", 0.9352, 0.8678, 0.1938], ["H", 0.8956, 0.4944, 0.2009], ["H", 0.6754, 0.0439, 0.1975], ["H", 0.9519, 0.1062, 0.8366], ["H", 0.1235, 0.5076, 0.8927], ["H", 0.8367, 0.9794, 0.8024], ["H", 0.756, 0.3925, 0.9081]]}, "structure_after_r2scan": {"lattice_angstrom": [[11.0, 0.0, 0.0], [-5.5, 9.526, 0.0], [0.0, 0.0, 25.482]], "sites_fractional": [["Mo", 0.1379, 0.5838, 0.0638], ["S", 0.8033, 0.2503, 0.0025], ["S", 0.8054, 0.2525, 0.1249], ["Mo", 0.3043, 0.9172, 0.0649], ["S", 0.9712, 0.5838, 0.002], ["S", 0.9711, 0.5855, 0.1239], ["Mo", 0.1375, 0.084, 0.0643], ["S", 0.803, 0.7502, 0.002], ["S", 0.8028, 0.7489, 0.124], ["Mo", 0.3039, 0.4168, 0.0643], ["S", 0.9721, 0.0848, 0.0022], ["S", 0.9709, 0.0859, 0.1249], ["Mo", 0.4707, 0.75, 0.0643], ["S", 0.1384, 0.4174, 0.0027], ["S", 0.1373, 0.4176, 0.1256], ["Mo", 0.4707, 0.2496, 0.0658], ["S", 0.1393, 0.9185, 0.0027], ["S", 0.1361, 0.9165, 0.1252], ["Mo", 0.6361, 0.5832, 0.0638], ["S", 0.306, 0.2498, 0.004], ["S", 0.3027, 0.25, 0.1265], ["Mo", 0.805, 0.9179, 0.0636], ["S", 0.4692, 0.5829, 0.0025], ["S", 0.4705, 0.5835, 0.1256], ["Mo", 0.6374, 0.084, 0.0644], ["S", 0.305, 0.7516, 0.0031], ["S", 0.3039, 0.7489, 0.1262], ["Mo", 0.8036, 0.4176, 0.0635], ["S", 0.4704, 0.0841, 0.0036], ["S", 0.4711, 0.0828, 0.1265], ["Mo", 0.9706, 0.7511, 0.0631], ["S", 0.6341, 0.4153, 0.0033], ["S", 0.6388, 0.4187, 0.1258], ["Mo", 0.9713, 0.2514, 0.0636], ["S", 0.6371, 0.9174, 0.0029], ["S", 0.6389, 0.9167, 0.1252], ["O", 0.6755, 0.2346, 0.7966], ["O", 0.5226, 0.1131, 0.5125], ["Si", 0.1842, 0.4593, 0.7584], ["O", 0.176, 0.3867, 0.815], ["O", 0.767, 0.1939, 0.4519], ["O", 0.145, 0.5978, 0.3171], ["N", 0.9816, 0.7117, 0.5284], ["Si", 0.82, 0.8503, 0.2792], ["O", 0.8326, 0.4139, 0.3438], ["Si", 0.3171, 0.7923, 0.435], ["Er", 0.0213, 0.9795, 0.3943], ["O", 0.7476, 0.4257, 0.5168], ["Si", 0.2358, 0.8102, 0.618], ["Er", 0.4199, 0.1167, 0.6332], ["Si", 0.0247, 0.871, 0.5601], ["O", 0.9044, 0.929, 0.7059], ["O", 0.1648, 0.1604, 0.6466], ["Si", 0.1074, 0.5147, 0.4516], ["Si", 0.73, 0.8398, 0.7109], ["O", 0.2564, 0.1044, 0.4089], ["N", 0.3598, 0.9239, 0.5782], ["O", 0.041, 0.3018, 0.2813], ["Er", 0.2867, 0.939, 0.3278], ["Er", 0.7627, 0.3884, 0.4223], ["Si", 0.693, 0.3887, 0.8143], ["Si", 0.9305, 0.5033, 0.733], ["Er", 0.4005, 0.5803, 0.499], ["O", 0.691, 0.0828, 0.2377], ["O", 0.2956, 0.8763, 0.6759], ["Si", 0.5769, 0.1331, 0.7509], ["N", 0.2686, 0.6228, 0.4237], ["Si", 0.761, 0.2186, 0.6633], ["Si", 0.1115, 0.5013, 0.5765], ["O", 0.1803, 0.8728, 0.7999], ["O", 0.6478, 0.2202, 0.6212], ["Er", 0.9631, 0.6316, 0.3128], ["O", 0.6318, 0.9737, 0.5494], ["O", 0.3744, 0.5703, 0.2989], ["Er", 0.5298, 0.5987, 0.7684], ["N", 0.4641, 0.5762, 0.5802], ["O", 0.5314, 0.2683, 0.4268], ["Si", 0.8707, 0.5487, 0.554], ["O", 0.1339, 0.013, 0.528], ["O", 0.6576, 0.6927, 0.4998], ["O", 0.1461, 0.3474, 0.7125], ["O", 0.0067, 0.6567, 0.7054], ["N", 0.4074, 0.3915, 0.3692], ["Er", 0.8427, 0.2847, 0.2861], ["O", 0.7896, 0.6931, 0.2983], ["O", 0.4407, 0.5358, 0.8471], ["O", 0.3624, 0.1116, 0.8591], ["Si", 0.4356, 0.2917, 0.7461], ["O", 0.1337, 0.3777, 0.5973], ["N", 0.6689, 0.5448, 0.4126], ["Er", 0.574, 0.4643, 0.5548], ["O", 0.2652, 0.341, 0.9057], ["O", 0.8889, 0.4746, 0.2433], ["Er", 0.2335, 0.7619, 0.7469], ["N", 0.6538, 0.8275, 0.281], ["O", 0.3301, 0.6085, 0.7509], ["O", 0.1697, 0.5373, 0.5159], ["Er", 0.8941, 0.7433, 0.6616], ["O", 0.6827, 0.0672, 0.3335], ["O", 0.2422, 0.5797, 0.8895], ["O", 0.8854, 0.0547, 0.4302], ["Er", 0.2912, 0.6766, 0.2586], ["N", 0.4236, 0.3928, 0.483], ["O", 0.4334, 0.0022, 0.7745], ["Si", 0.305, 0.0337, 0.804], ["O", 0.1866, 0.6438, 0.6122], ["O", 0.2896, 0.1352, 0.3063], ["Si", 0.4798, 0.9562, 0.5333], ["N", 0.9379, 0.9331, 0.2297], ["Si", 0.726, 0.7003, 0.4423], ["O", 0.1012, 0.8392, 0.6131], ["Er", 0.3145, 0.3908, 0.6364], ["O", 0.8514, 0.1761, 0.626], ["O", 0.5181, 0.219, 0.7128], ["O", 0.9443, 0.455, 0.573], ["O", 0.9178, 0.9721, 0.3233], ["O", 0.8309, 0.4997, 0.78], ["O", 0.1931, 0.8286, 0.4551], ["O", 0.8554, 0.3708, 0.6931], ["O", 0.1602, 0.7943, 0.2565], ["N", 0.6841, 0.408, 0.8792], ["O", 0.6686, 0.7842, 0.4037], ["N", 0.9841, 0.5632, 0.4427], ["Er", 0.0909, 0.1293, 0.7268], ["O", 0.0708, 0.516, 0.7616], ["Er", 0.3506, 0.156, 0.4908], ["Er", 0.7514, 0.2159, 0.5455], ["O", 0.0803, 0.8357, 0.3548], ["O", 0.4136, 0.9069, 0.391], ["Si", 0.6127, 0.9539, 0.2843], ["O", 0.923, 0.0802, 0.7932], ["N", 0.5465, 0.3918, 0.7939], ["O", 0.422, 0.4056, 0.71], ["O", 0.1364, 0.2057, 0.3554], ["O", 0.7862, 0.5707, 0.6018], ["O", 0.9074, 0.7795, 0.4418], ["N", 0.8929, 0.8832, 0.5884], ["Si", 0.2793, 0.4615, 0.8669], ["O", 0.4358, 0.8383, 0.4845], ["Si", 0.02, 0.7204, 0.4634], ["Er", 0.194, 0.4402, 0.3513], ["Er", 0.0012, 0.1253, 0.5915], ["O", 0.6582, 0.8676, 0.6613], ["O", 0.6691, 0.1031, 0.7091], ["Si", 0.5046, 0.403, 0.4242], ["Si", 0.9272, 0.2056, 0.4566], ["O", 0.9369, 0.1972, 0.5205], ["O", 0.4133, 0.2738, 0.5884], ["Er", 0.658, 0.8037, 0.5841], ["Er", 0.5756, 0.6207, 0.3339], ["Er", 0.0808, 0.1318, 0.274], ["O", 0.4424, 0.8917, 0.2804], ["Si", 0.2918, 0.2202, 0.361], ["O", 0.6678, 0.8325, 0.7688], ["O", 0.6992, 0.6747, 0.7033], ["Er", 0.4492, 0.3293, 0.876], ["N", 0.0529, 0.3522, 0.4289], ["Er", 0.6558, 0.9804, 0.4105], ["N", 0.2822, 0.1467, 0.7631], ["H", 0.1364, 0.8426, 0.2303], ["H", 0.9165, 0.8907, 0.1935], ["H", 0.9048, 0.5018, 0.207], ["H", 0.6905, 0.0517, 0.2023], ["H", 0.9333, 0.1294, 0.8255], ["H", 0.1455, 0.5563, 0.8874], ["H", 0.8292, 0.994, 0.7924], ["H", 0.7605, 0.4173, 0.9037]]}, "definitions": "The barrier for holes is the channel's valence edge less the insulator's, and that for electrons is the insulator's conduction edge less the channel's. By our own rule, the glass's valence edge passes over one filled level for every 20 anions, which in oxides usually puts it 0.2 to 0.7 eV under the highest, and with nitrogen can put it further. Its conduction edge passes over up to as many empty levels that are spread over fewer than ten atoms.", "run_times": ["r²SCAN and HSE06 on the channel in our DFT code, 2 runs (3 to 12 atoms): 8 to 30 s each on 16 vCPUs (AMD EPYC, Intel Xeon).", "melt, quench and vibrations of the glass with PET-MAD, 6 runs (109 atoms): 1,514 to 2,383 s each on 4 vCPUs (AMD EPYC).", "r²SCAN relaxation of the glass in our DFT code, 6 runs (109 atoms): 130 to 353 s each on 16 vCPUs (AMD EPYC).", "levels of the glass in our DFT code, once with HSE06 and twice with dielectric-dependent PBE0, 6 runs (109 atoms): 195 to 494 s each on 16 vCPUs (AMD EPYC).", "melt and quench of the film with PET-MAD, 16 runs (131 atoms): 1,074 to 2,327 s each on 4 vCPUs (AMD EPYC, Intel Xeon).", "relaxation of the sheet on the film with PET-MAD and D3, 16 runs (167 atoms): 267 to 628 s each on 4 vCPUs (AMD EPYC, Intel Xeon).", "r²SCAN+rVV10 relaxation of the stack in our DFT code, 16 runs (167 atoms): 68 to 155 s each on 16 vCPUs (AMD EPYC, Intel Xeon)."]}